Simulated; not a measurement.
{"formula": "Tl2CoCl2F2", "space_group": "C2/m", "property": "magnetic ordering temperature, exchange couplings and magnons", "method": {"name": "r²SCAN+U+rVV10 (U = 2.3 eV on Co) fit to collinear orders' energies, with a classical Monte Carlo", "program": "The DFT code and UppASD 6.0.2", "known_error": "On oxides and fluorides with a U it was mostly too low, and came within a quarter of the measured ordering temperature for 7 of 9 in our first test but only 1 of 11 in a second, where it gave 0.1 to 2 times the measured one, and it was far too high for a ferromagnetic iodide."}, "notes": ["The couplings are from the energies of collinear orders, with the relaxed crystal held. 14 runs were made, in cells of up to 28 atoms. The k-meshes have 18 to 36 points.", "The Curie–Weiss temperature is much rougher than an ordering temperature, and can have the wrong sign where couplings compete.", "With the same couplings, quantum spins S would have mean-field and Curie–Weiss temperatures (S + 1)/S times as large as these classical ones.", "With a U the couplings and magnons may still be too strong. Classical spins order too low, which can hide that in the temperature.", "The values leave out spin–orbit coupling.", "The remaining notes are on the crystal's structure and ground state.", "In our tests on five chlorides and bromides, the gap in r²SCAN with a U was up to 1.5 eV too narrow. We have tested no fluoride, whose gap may be several eV too narrow.", "r²SCAN+U+rVV10 can choose the wrong magnetic order, or give one to a crystal that really has none."], "caution": "Some of these results are doubtful; see the notes after them.", "values": {"neel_temperature_K": null}, "structure": {"cell": {"a": 12.282, "b": 3.704, "c": 7.574, "beta": 120.29}, "sites": [["Tl", "4i", 0.1734, 0, 0.7101], ["Co", "2a", 0, 0, 0], ["Cl", "4i", 0.4498, 0, 0.7482], ["F", "4i", 0.1755, 0, 0.0575]], "relaxed_in": "r²SCAN+U+rVV10 (U = 2.3 eV on Co)", "starting_structure": "a calculated one from the Alexandria database"}, "ground_state": {"method": "r²SCAN+U+rVV10", "program": "dft", "energy_above_hull_meV_per_atom": 43, "magnetic_order": "antiferromagnetic"}, "notes_on_the_results": {"notes": ["The fit is too poor for any of the figures below to be given as a value. Such a misfit comes from couplings of more than two spins, from orbitals that are filled differently in different orders, or from longer couplings than could be fitted.", "They are fitted to E = −Σ J e·e over pairs of unit vectors, so a positive J favours parallel spins. There are 4 couplings, out to 7.4 Å, which take in those of longer bonds. Of the couplings, 2 are too small to tell from none, and taken as none. The fit misses the energies by 0.19 meV per spin, where those energies span 1.8 meV per spin. The spins are Co 3.0 μB, by the orders' net moments.", "The chief couplings in meV, each with the first atom's number of such neighbours and how their spins lie: Co–Co +0.69 (2 at 3.70 Å, parallel), −0.16 (4 at 7.18 Å, opposed).", "All of one atom's couplings add up to: Co +2.00 meV. In such a sum each counts as positive where it favours this order. In the model, parallel spins lie 0.63 meV per spin above this order, with the structure held.", "In the model this order is stable against every small turn, so no spiral, canting or other order lies lower.", "In a classical Monte Carlo (UppASD) it orders at 3.2 K, against 7.7 K in mean field. In one direction its order has next to no stiffness, since its layers or chains are hardly coupled or since couplings cancel, and a lone layer or chain of such spins never quite orders. So the Monte Carlo's figure is only an estimate: the temperature at which the order spreads across the finite sample that was simulated, or across one of its layers. Whether and where the real crystal orders would depend on its anisotropy and on quantum fluctuations, which are left out. The Curie–Weiss temperature is +2.9 K for these classical spins.", "Magnons, by UppASD's linear spin-wave theory without anisotropy: their band is 2.2 meV wide, and long waves travel at 0.44 km/s in the fastest direction. The long waves' speed in the slowest direction couldn't be settled."]}, "run_times": {"this_property": ["r²SCAN+U+rVV10 single point, 6 runs (14 atoms, spin-polarised): from 28 s to 38 s (both of those: 36 k-points) on 4 vCPUs (Intel Xeon), summing to 3.2 min.", "r²SCAN+U+rVV10 single point, 8 runs (spin-polarised): from 13 s (14 atoms, 36 k-points) to 42 s (28 atoms, 18 k-points) on 16 vCPUs (Intel Xeon), summing to 3.8 min.", "UppASD, classical Heisenberg Monte Carlo temperature scan with the model's ground state and spin waves (2 spins and 6 couplings per cell, supercells of some thousands of spins): 23 s on 16 vCPUs (AMD EPYC).", "Together these used 80 vCPU-minutes."]}}